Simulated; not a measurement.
{"property": "hyperfine couplings of a paramagnetic defect, as ESR and ENDOR would see them", "host": "wurtzite AlN", "formula": "AlN", "defect": "Hf on a site of Al", "symbol": "Hf_Al", "charge": -1, "spin_S": "1", "method": "Every coupling is calculated by DFT, and not measured, in the plane-wave PAW program VASP 6.6.1 (a patched build), with the tensors as in Szász, Hornos, Marsman and Gali (Phys. Rev. B 88, 075202). Each is under its method's name: the screened hybrid HSE06; DD-PBE0, an unscreened hybrid with a share of 1/ε∞ = 0.236 of exact exchange (with ε∞ from r²SCAN in our DFT code); the meta-GGA r²SCAN; or the GGA PBEsol. With less exact exchange a trapped carrier tends to spread further. The cell has 160 sites, on r²SCAN's lattice from our DFT code, with the Γ point alone, a cutoff of 400 eV and the PAW files Al_GW, Hf_sv and N. The starting structure and the spin came from an earlier search over sites, shapes and spins, in r²SCAN and HSE06 in our DFT code. HSE06 relaxed it at that spin, aiming at forces under 0.05 eV/Å. Each method was then made self-consistent at that one structure and spin, from HSE06's orbitals. To show the one k-point's error, which is probably smaller in the hybrids, PBEsol was also run on a 2×2×2 Monkhorst–Pack mesh. The contact term includes VASP's perturbative term for the core's polarisation at N, which VASP finds with a GGA's potential in every method. It leaves out the frozen core's polarisation at Al and Hf. No quadrupole coupling is given for Hf, as the field gradient there depends too much on the PAW file or on spin–orbit coupling. No zero-field splitting is given, since this method can't give one for spins on heavier atoms or on separate anions. The calculation is scalar-relativistic, with no spin–orbit coupling, and so has no g shift and no orbital term. It has no vibrations either. Nuclear spins, moments and abundances are from EasySpin's table, after Stone (IAEA INDC(NDS)-0658 and 0650).", "lab_check": "Couplings of a host's own d metal, or of a guest like it, with spin in its d shell are hardly checked, and may be as poor as those of other transition metals. For transition-metal guests' own nuclei, the method missed its check against 28 measured couplings: HSE06's median error in a coupling's size was 39%, with 8 within 30%. DD-PBE0's was 39%, r²SCAN's 51% and PBEsol's 48%. Even the 16 d³ and d⁵ ions of V to Fe, which have little orbital moment, were all too small in size in HSE06, by 30 to 57%. The 5 d⁷ and d⁸ ions of Co, Ni and Cu, whose orbital term is left out, were all too large, by 15 to 216%. For nuclei other than transition-metal guests' own, the method passed its check against 73 measured couplings of 45 centres: HSE06's median error in a coupling's size was 7%, with 65 within 30%. DD-PBE0's was 7%, r²SCAN's 10% and PBEsol's 19%. HSE06's median error in 16 measured quadrupole couplings' sizes was 8%, and 58 of 71 centres had the point group of their source's model. Signs weren't checked, and many of the measured values were read from abstracts or from others' tables. Another 8 measured centres have no finished calculation.", "known_error": "In tests in HSE06 on a few centres, the largest coupling of the atom with the most spin changed by up to 7% in a cell twice as large (5 centres, in SiC, AlN, Si₃N₄ and HfO₂), by up to 3% with a higher cutoff and finer grids (9 centres), and by under 1% when relaxed further (10). In the first two of those tests, weaker couplings changed by up to 11% and 6%. All of those were at the Γ point. For five more centres in smaller cells of InGaZnO₄, In₂O₃ and ZnO, three of them at a mean-value point, the higher cutoff and finer grids changed none by over 4%. In narrower gaps the spin reaches further, and the errors are larger: for Se⁺ in Si, in PBEsol, 512 sites on a mesh changed the nearest Si's coupling by about 20%, and a weaker one by over a factor of two. Each PAW file was tested on a few small radicals or free ions, against all-electron X2C in PySCF in the same functional, with the coupling's operator by our own code. Each isotope below has VASP's error in a for the worst test with s-like spin, and for the worst with pure p or d spin, whose a comes from polarisation alone, where there was such a test. Those errors are percentages of the all-electron HSE06 value, and a positive one lies on the side away from zero. With p or d spin, much of r²SCAN's and PBEsol's difference from HSE06 in a is this error in the core's treatment, so b and the atoms' spins compare the functionals more fairly. The field gradients weren't tested in that way. Quadrupole couplings of B, Zn, Ga, Ge and In may be somewhat off. Searching 61 defects again, with three times the random moves, found a lower state at 7 of their 183 stable charges (4%).", "definitions": "Couplings are for H = S·A·I, with the state's whole spin S, and include the sign of the isotope's magnetic moment. The isotropic part a is the contact term. The axial part b is half of the dipolar principal value of largest size, so an axial tensor has a + 2b along its axis and a − b across it. At g = 2, 28.0 MHz splits a line by 1 mT. Vzz is the electric field gradient's principal value of largest size, and η is |Vxx − Vyy|/|Vzz|. In the methods other than HSE06, b and Vzz are from the principal values whose axes lie nearest to HSE06's. An atom's spin is the net spin, in electrons, of all the space that is nearer to it than to any other atom, so a vacancy's is shared among its neighbours. The parts by angular momentum are those within its PAW sphere, which misses much of a diffuse orbital and can take in some of a neighbour's. Places are in Å from the defect's middle. They and the axes are in the Cartesian frame of the primitive cell below. A small v is a vacancy.", "notes": ["Another state, with S = 0, was relaxed too, and in HSE06 lies 0.09 eV above this one, which is too close to tell which is the ground state.", "Spin lies in the d shell of Hf. Except in high-spin d⁵ and octahedral d³, the missing orbital term can change its couplings by up to a factor of three, or even their sign.", "The quadrupole coupling of Al may be somewhat too small, through its PAW file."], "structure_in_HSE06": {"in_words": "One Hf lies on a 4-fold site of Al, with 5 N at 2.06 to 2.80 Å.", "atoms_as_element_x_y_z_spin": ["Hf 0.00 0.00 0.00 0.71", "N 0.27 1.99 -0.46 0.09", "N -1.58 -1.24 -0.46 0.09", "N 1.85 -1.08 -0.42 0.06", "N 0.16 -0.10 2.18 0.06"]}, "spin_on_all_atoms_by_element": {"HSE06": {"Al": 0.68, "Hf": 0.71, "N": 0.61}, "DD-PBE0": {"Al": 0.69, "Hf": 0.71, "N": 0.61}, "r²SCAN": {"Al": 0.68, "Hf": 0.68, "N": 0.64}, "PBEsol": {"Al": 0.73, "Hf": 0.61, "N": 0.66}, "PBEsol on the mesh": {"Al": 0.72, "Hf": 0.65, "N": 0.63}}, "isotopes": {"¹⁷⁷Hf": {"I": "7/2", "γ/2π_MHz/T": 1.728, "Q_barn": 3.37, "natural_abundance_percent": 18.6, "tests_on_radicals": {"with pure d spin": "none", "with s-like spin": {"all_electron_a_in_HSE06_MHz": 511, "VASP's_error_percent": {"HSE06": 10, "r²SCAN": 10, "PBEsol": 12}}, "VASP's_error_in_b_in_HSE06_percent": -7}}, "²⁷Al": {"I": "5/2", "γ/2π_MHz/T": 11.103, "Q_barn": 0.1466, "natural_abundance_percent": 100.0, "tests_on_radicals": {"with s-like spin": {"all_electron_a_in_HSE06_MHz": 640, "VASP's_error_percent": {"HSE06": -1, "r²SCAN": -5, "PBEsol": 0}}, "with pure p spin": {"all_electron_a_in_HSE06_MHz": -118, "VASP's_error_percent": {"HSE06": 4, "r²SCAN": 11, "PBEsol": -4}}, "VASP's_error_in_b_in_HSE06_percent": 0}}, "¹⁴N": {"I": "1", "γ/2π_MHz/T": 3.078, "Q_barn": 0.02044, "natural_abundance_percent": 99.632, "tests_on_radicals": {"with s-like spin": {"all_electron_a_in_HSE06_MHz": 127, "VASP's_error_percent": {"HSE06": 2, "r²SCAN": 13, "PBEsol": 5}}, "with pure p spin": {"all_electron_a_in_HSE06_MHz": 26.2, "VASP's_error_percent": {"HSE06": 6, "r²SCAN": 67, "PBEsol": 22}}, "VASP's_error_in_b_in_HSE06_percent": 3}}}, "about_the_shells": "No symmetry was imposed on the runs. The approximate point group has those of the crystal's operations that keep the nearby atoms within 0.07 Å (0.2 Å in a flexible network, if its bonds match), and the main spins and their couplings within 15%, in HSE06 or on a mesh if one was run. Spins and tensors are averaged over it, since the supercell and its k-point often have less symmetry than the defect. Where they split like nuclei by more than that, the group found is too low. A shell is the nuclei of one element that lie about as far from the defect's middle and whose principal values match within about 5% of the largest, by symmetry or by chance. Its values are their mean, and its place, neighbours and axis are those of one of them. Only the defect's own atoms, those with the most spin and the most strongly coupled are given, and none that lies nearly as close to the defect's image in the next cell. The values are for one frozen structure, whose spin can be gathered on fewer atoms than ESR finds. A real centre that hops or tunnels between like distortions shows their average, and one on another of the host's sites may differ.", "approximate_point_group": "Cs", "shells": [{"nucleus": "¹⁷⁷Hf", "count": 1, "role": "the defect's own and the one with the most spin in HSE06", "place_Å": "0.00 0.00 0.00", "neighbours": "5 N at 2.06 to 2.80 Å", "spin_on_each_atom": {"HSE06": 0.711, "DD-PBE0": 0.706, "r²SCAN": 0.683, "PBEsol": 0.613, "PBEsol on the mesh": 0.646}, "spin_in_its_sphere_in_HSE06": {"s": 0.008, "p": 0.017, "d": 0.487}, "isotropic_a_MHz": {"HSE06": 82.5, "DD-PBE0": 83.0, "r²SCAN": 90.0, "PBEsol": 84.7, "PBEsol on the mesh": 86.2}, "axial_b_MHz": {"HSE06": 13.1, "DD-PBE0": 13.2, "r²SCAN": 12.1, "PBEsol": 11.6, "PBEsol on the mesh": 13.2}, "principal_values_in_HSE06_MHz": [109, 74.0, 64.7], "axis_of_b_in_HSE06": "0.87 -0.50 -0.03"}, {"nucleus": "²⁷Al", "count": 2, "place_Å": "1.80 2.68 0.23", "from_the_nearest_atom_with_the_most_spin_Å": 3.24, "neighbours": "4 N at 1.81 to 1.90 Å", "spin_on_each_atom": {"HSE06": 0.02, "DD-PBE0": 0.02, "r²SCAN": 0.02, "PBEsol": 0.02, "PBEsol on the mesh": 0.021}, "spin_in_its_sphere_in_HSE06": {"s": 0.008, "p": 0.008, "d": 0.002}, "isotropic_a_MHz": {"HSE06": 38.1, "DD-PBE0": 38.3, "r²SCAN": 39.5, "PBEsol": 40.9, "PBEsol on the mesh": 37.0}, "axial_b_MHz": {"HSE06": 1.64, "DD-PBE0": 1.64, "r²SCAN": 1.61, "PBEsol": 1.26, "PBEsol on the mesh": 1.63}, "principal_values_in_HSE06_MHz": [41.4, 36.6, 36.3], "axis_of_b_in_HSE06": "0.78 0.50 0.38", "quadrupole_coupling_eQVzz/h_MHz": {"HSE06": 3.52, "DD-PBE0": 3.53, "r²SCAN": 3.4, "PBEsol": 3.14, "PBEsol on the mesh": 3.37}, "η_in_HSE06": 1.0}, {"nucleus": "²⁷Al", "count": 1, "place_Å": "-4.54 2.62 0.22", "from_the_nearest_atom_with_the_most_spin_Å": 5.25, "neighbours": "4 N at 1.84 to 1.91 Å", "spin_on_each_atom": {"HSE06": 0.019, "DD-PBE0": 0.02, "r²SCAN": 0.02, "PBEsol": 0.02, "PBEsol on the mesh": 0.021}, "spin_in_its_sphere_in_HSE06": {"s": 0.007, "p": 0.007, "d": 0.002}, "isotropic_a_MHz": {"HSE06": 32.7, "DD-PBE0": 33.0, "r²SCAN": 34.5, "PBEsol": 36.7, "PBEsol on the mesh": 33.4}, "axial_b_MHz": {"HSE06": 1.47, "DD-PBE0": 1.48, "r²SCAN": 1.48, "PBEsol": 1.15, "PBEsol on the mesh": 1.49}, "principal_values_in_HSE06_MHz": [35.6, 31.4, 31.0], "axis_of_b_in_HSE06": "0.71 -0.41 -0.57", "quadrupole_coupling_eQVzz/h_MHz": {"HSE06": -3.27, "DD-PBE0": -3.28, "r²SCAN": -3.1, "PBEsol": -2.65, "PBEsol on the mesh": -3.12}, "η_in_HSE06": 0.89}, {"nucleus": "¹⁴N", "count": 1, "place_Å": "-3.04 1.75 -0.40", "from_the_nearest_atom_with_the_most_spin_Å": 3.53, "neighbours": "4 Al at 1.84 to 1.91 Å", "spin_on_each_atom": {"HSE06": 0.104, "DD-PBE0": 0.105, "r²SCAN": 0.107, "PBEsol": 0.093, "PBEsol on the mesh": 0.103}, "spin_in_its_sphere_in_HSE06": {"s": 0.017, "p": 0.045}, "isotropic_a_MHz": {"HSE06": 26.6, "DD-PBE0": 26.7, "r²SCAN": 27.9, "PBEsol": 26.0, "PBEsol on the mesh": 24.3}, "core's_part_of_a_in_HSE06_MHz": -1.27, "axial_b_MHz": {"HSE06": 1.64, "DD-PBE0": 1.65, "r²SCAN": 1.72, "PBEsol": 1.34, "PBEsol on the mesh": 1.64}, "principal_values_in_HSE06_MHz": [29.9, 25.1, 24.8], "axis_of_b_in_HSE06": "0.85 -0.49 0.17", "quadrupole_coupling_eQVzz/h_MHz": {"HSE06": -0.38, "DD-PBE0": -0.38, "r²SCAN": -0.32, "PBEsol": -0.17, "PBEsol on the mesh": -0.33}, "η_in_HSE06": 0.06}, {"nucleus": "²⁷Al", "count": 1, "place_Å": "1.71 -1.00 2.70", "from_the_nearest_atom_with_the_most_spin_Å": 3.35, "neighbours": "4 N at 1.87 to 1.91 Å", "spin_on_each_atom": {"HSE06": 0.011, "DD-PBE0": 0.011, "r²SCAN": 0.011, "PBEsol": 0.013, "PBEsol on the mesh": 0.012}, "spin_in_its_sphere_in_HSE06": {"s": 0.004, "p": 0.004, "d": 0.001}, "isotropic_a_MHz": {"HSE06": 17.9, "DD-PBE0": 18.1, "r²SCAN": 18.5, "PBEsol": 20.3, "PBEsol on the mesh": 16.3}, "axial_b_MHz": {"HSE06": 0.92, "DD-PBE0": 0.93, "r²SCAN": 0.93, "PBEsol": 0.88, "PBEsol on the mesh": 0.93}, "principal_values_in_HSE06_MHz": [19.7, 17.1, 16.9], "axis_of_b_in_HSE06": "0.86 -0.50 0.06", "quadrupole_coupling_eQVzz/h_MHz": {"HSE06": -3.1, "DD-PBE0": -3.09, "r²SCAN": -2.93, "PBEsol": -2.76, "PBEsol on the mesh": -2.8}, "η_in_HSE06": 0.86}, {"nucleus": "²⁷Al", "count": 2, "place_Å": "-2.89 -0.05 0.22", "from_the_nearest_atom_with_the_most_spin_Å": 2.9, "neighbours": "4 N at 1.90 to 1.94 Å", "spin_on_each_atom": {"HSE06": 0.159, "DD-PBE0": 0.159, "r²SCAN": 0.153, "PBEsol": 0.142, "PBEsol on the mesh": 0.154}, "spin_in_its_sphere_in_HSE06": {"s": 0.002, "p": 0.017, "d": 0.017}, "isotropic_a_MHz": {"HSE06": 8.84, "DD-PBE0": 9.29, "r²SCAN": 9.68, "PBEsol": 16.2, "PBEsol on the mesh": 13.1}, "axial_b_MHz": {"HSE06": 5.0, "DD-PBE0": 5.01, "r²SCAN": 4.91, "PBEsol": 4.42, "PBEsol on the mesh": 4.99}, "principal_values_in_HSE06_MHz": [18.9, 3.99, 3.69], "axis_of_b_in_HSE06": "0.91 0.38 0.18", "quadrupole_coupling_eQVzz/h_MHz": {"HSE06": -3.66, "DD-PBE0": -3.65, "r²SCAN": -3.42, "PBEsol": -3.36, "PBEsol on the mesh": -3.23}, "η_in_HSE06": 0.57}, {"nucleus": "²⁷Al", "count": 1, "place_Å": "1.77 -1.03 -2.29", "from_the_nearest_atom_with_the_most_spin_Å": 3.07, "neighbours": "4 N at 1.87 to 1.90 Å", "spin_on_each_atom": {"HSE06": 0.015, "DD-PBE0": 0.015, "r²SCAN": 0.014, "PBEsol": 0.017, "PBEsol on the mesh": 0.018}, "spin_in_its_sphere_in_HSE06": {"s": 0.003, "d": 0.005}, "isotropic_a_MHz": {"PBEsol": 20.0, "PBEsol on the mesh": 15.8}, "axial_b_MHz": {"HSE06": -0.24, "DD-PBE0": -0.24, "r²SCAN": -0.26, "PBEsol": -0.25, "PBEsol on the mesh": -0.27}, "principal_values_in_HSE06_MHz": [15.7, 15.3, 14.8], "axis_of_b_in_HSE06": "0.50 0.87 0.00", "quadrupole_coupling_eQVzz/h_MHz": {"HSE06": -1.36, "DD-PBE0": -1.36, "r²SCAN": -1.33, "PBEsol": -1.47, "PBEsol on the mesh": -1.39}, "η_in_HSE06": 0.04}, {"nucleus": "²⁷Al", "count": 2, "place_Å": "-1.40 4.40 2.71", "from_the_nearest_atom_with_the_most_spin_Å": 5.35, "neighbours": "4 N at 1.87 to 1.91 Å", "spin_on_each_atom": {"HSE06": 0.007, "DD-PBE0": 0.007, "r²SCAN": 0.008, "PBEsol": 0.009, "PBEsol on the mesh": 0.008}, "spin_in_its_sphere_in_HSE06": {"s": 0.003, "p": 0.002, "d": 0.001}, "isotropic_a_MHz": {"PBEsol": 14.5, "PBEsol on the mesh": 11.3}, "axial_b_MHz": {"HSE06": 0.56, "DD-PBE0": 0.56, "r²SCAN": 0.59, "PBEsol": 0.5, "PBEsol on the mesh": 0.56}, "principal_values_in_HSE06_MHz": [12.6, 10.9, 10.9], "axis_of_b_in_HSE06": "0.08 0.99 0.09", "quadrupole_coupling_eQVzz/h_MHz": {"HSE06": 2.68, "DD-PBE0": 2.68, "r²SCAN": 2.61, "PBEsol": 2.5, "PBEsol on the mesh": 2.54}, "η_in_HSE06": 0.78}], "agreement_between_methods": {"about": "Each is against HSE06. The overlap is 1 − Σ|s − s′|/Σ(|s| + |s′|) over all atoms, and is 1 where their spins are the same. The counts and the mean are over the shells above that have a principal value of 5 MHz or more in HSE06, and the mean is of the changes' sizes, in the principal value whose axis lies nearest to that of HSE06's largest. DD-PBE0 has nearly HSE06's share of exact exchange in this host, so their agreement is little test.", "DD-PBE0": {"overlap_of_the_atoms'_spins": 1.0, "shells_with_the_same_sign_of_a": "8 of 8", "same_strongest_shell": true, "mean_change_in_the_largest_principal_value_percent": 1}, "r²SCAN": {"overlap_of_the_atoms'_spins": 0.98, "shells_with_the_same_sign_of_a": "8 of 8", "same_strongest_shell": true, "mean_change_in_the_largest_principal_value_percent": 5}, "PBEsol": {"overlap_of_the_atoms'_spins": 0.91, "shells_with_the_same_sign_of_a": "8 of 8", "same_strongest_shell": true, "mean_change_in_the_largest_principal_value_percent": 15}}, "host_crystal": {"space_group": "P6_3mc", "primitive_cell_Å": ["3.1071 0.0000 0.0000", "-1.5536 2.6908 0.0000", "0.0000 0.0000 4.9789"], "supercell_matrix": [[-4, 0, 0], [1, -2, 2], [2, 5, 0]], "nearest_image_Å": 12.4}, "run_times": ["a rough start in PBEsol or PBEsol+U, an HSE06 relaxation, and the couplings in HSE06 and then in the three other methods, and in PBEsol on a mesh, in VASP (160 atoms): 4,999 s on 16 vCPUs (AMD EPYC).", "a rough start in PBEsol or PBEsol+U and an HSE06 relaxation of the other state, in VASP (160 atoms): 1,875 s on 16 vCPUs (Intel Xeon)."]}